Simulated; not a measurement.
{"reaction": "[Al(C₂H₃O₂)₂(H₂O)₄]⁺ + C₂H₃O₂⁻ ⇌ [Al(C₂H₃O₂)₃(H₂O)₃] + H₂O", "what": "Binding of C₂H₃O₂⁻, to give Al(III) with 3 × acetate, at a net charge of 0", "ligand": {"name": "acetate", "as_a_neutral_molecule": "C₂H₄O₂", "SMILES_without_its_movable_protons,_and_with_its_donors_numbered": "[O-:1]C(C)=[O:2]"}, "about": "An equilibrium in water at 25 °C and infinite dilution, of the sort that decides what wet etches, cleans and polishes dissolve and keep in solution. A complex here has one central atom, and is given in its lowest form found, with whatever number of bound waters that has. Ions and ligands are crossed to fill series, so many of these species would really precipitate, polymerise or react further, or form too slowly to be seen, and none of that is considered.", "series": ["Binding of C₂H₃O₂⁻, to give M(III) with 3 × acetate, at a net charge of 0", "Binding of L, with a charge of −1, to give Al(III) with 3 × L, at a net charge of 0", "Binding of C₂H₃O₂⁻, to give Al(III) with n × acetate, at a net charge of +3 − n"], "method": {"solvent": "There are two models of the water, both inside a continuum. The fuller one gives each solute 12 explicit outer waters, beyond any that are bound to its centre. The other has no outer waters. The continuum has no hydrogen bonds, and hydrates small or highly charged ions too weakly, so without outer waters a reaction that neutralises charge is often too favourable by many powers of ten.", "structures": "The learned potential OrbMol-v2, with a cheap continuum and corrections from DFT, searched the number of bound waters, the donors, the protons' places, the shape and the conformation. The lowest forms were then relaxed in B3LYP-D4 by PySCF, in C-PCM water with SMD's radii, with def2-SVP on H to F, def2-TZVP on heavier atoms (less the main groups' f functions), and diffuse functions on N, chalcogens and halogens. They were ranked by their free energy in ωB97M-V, the main method, less 8 kJ/mol for each bound water, which is our estimate of its gain from outer waters. The lowest was given outer waters, as were any close second and any likely form with one or two more bound waters, which may last only among outer ones. The lowest of those was then taken, by that method and the potential's vibrations, or by DFT's own where those were in doubt. It's used in every method. The model with no outer waters uses the form from which that cluster was begun, which needn't be its own lowest. Except under its clusters, a species is described below as it is with no outer waters.", "outer_waters": "The learned potential searched about 250 arrangements of the outer waters on that form, and B3LYP-D4 relaxed the whole of the likeliest cluster in which the solute keeps its protons and ligands. Its vibrations are from one-sided differences of DFT's forces, less the potential's estimate of their anharmonic error. A solute X has the chemical potential of X(H₂O)₁₂, less that of (H₂O)₁₂ at a twelfth of the liquid's concentration. One minimum so stands for the liquid's many arrangements. Bound waters may come off as it relaxes, which leaves more than 12 outer ones, and those further ones are subtracted at water's own chemical potential. The solute's conformation isn't searched again among the waters, so it may keep an inner hydrogen bond that they would really open. A free ligand, or an ion with only water's ligands, usually has the mean of two or three independent searches. Any CCSD(T) value with outer waters is ωB97M-V's, plus what CCSD(T) changes in the reaction without them, in which each proton is for this counted as H₃O⁺ less H₂O. There is none if a species has another form among the waters.", "free_energies": "All methods share the terms for nuclear motion: a rigid rotor with B3LYP-D4's unscaled harmonic vibrations, from differences of its forces, with Grimme's free-rotor entropy for modes under about 100 cm⁻¹. Small imaginary wavenumbers, which waters' nearly free turns often give, count as real. The terms include the spin's multiplicity and the symmetry number, which for a complex and its clusters is that of its donors on the nearest ideal polyhedron, halved if it's chiral and its ligand isn't. A linear complex has the whole molecule's, if that is larger. Other forms, conformers and orbital degeneracy aren't counted. Solutes are at 1 mol/L, and water is the pure liquid.", "energies": "Final energies are single points by PySCF, in the def2-TZVPD basis with density fitting, in SMD's continuum of water at 25 °C, with SMD18's radii for Br and I and at least 2 Å for each metal. Elements past Kr have def2's scalar-relativistic core potentials, and there is no other relativity, no spin–orbit coupling and no counterpoise correction. The second continuum is C-PCM, with 1.2 times the van der Waals radii (1.32 Å for H, and at least 2.4 Å for metals) and no surface tensions. The values in a vacuum are on the same structures. There most ions with two or more negative charges don't bind their last electrons, which only the basis holds in. CCSD(T) is a composite estimate of its basis limit in a vacuum, with ωB97M-V's solvation energy added: Hartree–Fock in quadruple zeta, MP2's correlation extrapolated from triple and quadruple zeta (both by PySCF), and Psi4's DLPNO-CCSD(T) less its local MP2 in triple zeta, with its normal cut-offs, but for a tight one on pairs and looser ones on triples. The bases are jun-cc-pV(n+d)Z for H, B to F and Al to Cl, cc-pwCVnZ for the d block, and aug-cc-pwCVnZ less its highest diffuse shell for the heavier p block, with core potentials from Cu on. The d block's outer cores and the heavier p block's d shells are correlated, and other cores are frozen. On 14 small reactions of ours, the local approximation was 0.014 eV (0.6% of their mean size) from canonical CCSD(T) on average, and at most 0.04 eV (3%), and bound every complex a little too weakly.", "water": "With outer waters, a water molecule's chemical potential is the step from (H₂O)₁₂ to (H₂O)₁₃, by the means of about 16 searches of each. Without them, it's that of one molecule in the continuum, at 55.34 mol/L.", "properties": "Charges, spins and Wiberg's bond orders are of ωB97M-V's orbitals in SMD, in intrinsic atomic orbitals that are built on the free atoms' Hartree–Fock orbitals. The frontier levels are that calculation's too, where the lowest empty one is often a diffuse state, and the dipole is about the centre of mass.", "tests": "Of 464 species that were searched again with twice the starts, 13 came out over 14 kJ/mol lower with outer waters, which is 2.5 powers of ten in a constant, and 13 as much higher. The largest fall was 25 kJ/mol. Of 925 searches of outer waters on ions that had several, 1 ended over 25 kJ/mol above their middle one, or the lower of two. Such a stray is left out, but wouldn't be noticed in a complex with a ligand, which nearly always has only one. In 189 reactions with no outer waters, ωB97M-V/def2-QZVPPD was 2.9 kJ/mol from the main method on average (4.2% of their free energies' mean size). In 189 reactions with no outer waters, ωB97M-V by Psi4 was 0.9 kJ/mol from the main method on average (1.3% of their free energies' mean size).", "runs": "The runs below include those on rival forms, whose warnings needn't apply to the forms that are used."}, "results": [{"model": "with 12 outer waters", "equation": "[Al(C₂H₃O₂)₂(H₂O)₄]⁺ + C₂H₃O₂⁻ ⇌ [Al(C₂H₃O₂)₃(H₂O)₃] + H₂O", "known_error": "Against 553 binding constants that were measured, or follow from measured constants, ωB97M-V's values with 12 outer waters were 2.5 powers of ten off on average (50% of their mean size), with a mean error of +1.8. The other methods' average misses were: PBE0-D3(BJ) 3.3, r²SCAN-D4 2.9, CCSD(T) 2.5 (on 131). Between like-charged cases that differ only in the ion or the ligand, the 2741 changes were off by 67% of their measured mean size, and 92% of the 1754 of a power of ten or more had the right sign. Within one oxidation state, the 2708 changes were off by 67% of their measured mean size, and 92% of the 1736 of a power of ten or more had the right sign. The check of ωB97M-V, whose marks were 2 powers of ten, 50% and 85%, was missed. For the 270 with a ligand that we class, like this one, as binding by one donor, the mean error was +0.3, with a standard deviation of 1.9. For the 47 with this case's charges, the mean error was +0.0, with a standard deviation of 2.1. For the 10 with this ion, the mean error was +3.8, with a standard deviation of 4.7. For the 17 with this ligand, the mean error was +0.6, with a standard deviation of 1.3.", "scatter": "Independent searches of one solute's outer waters scatter by about 6 kJ/mol, which here is a standard deviation of about 1.5 in the value.", "log₁₀ K of binding": {"ωB97M-V": 0.1, "PBE0-D3(BJ)": 1.1, "r²SCAN-D4": 0.0, "CCSD(T)": 0.0}, "agreement": "The 4 methods agree in sign, and span 1.1. They share the structures and the model of the water, whose errors aren't in that spread."}, {"model": "with no outer waters", "equation": "[Al(C₂H₃O₂)₂(H₂O)₄]⁺ + C₂H₃O₂⁻ ⇌ [Al(C₂H₃O₂)₃(H₂O)₃] + H₂O", "known_error": "Against 553 binding constants that were measured, or follow from measured constants, ωB97M-V's values with no outer waters were 9.3 powers of ten off on average (185% of their mean size), with a mean error of +9.3. The other methods' average misses were: PBE0-D3(BJ) 10.0, r²SCAN-D4 10.1, LC-ωPBE-D3(BJ) 10.4, CCSD(T) 9.1 (on 188). Between like-charged cases that differ only in the ion or the ligand, the 2741 changes were off by 121% of their measured mean size, and 93% of the 1754 of a power of ten or more had the right sign. Within one oxidation state, the 2708 changes were off by 120% of their measured mean size, and 93% of the 1736 of a power of ten or more had the right sign. The check of ωB97M-V, whose marks were 2 powers of ten, 50% and 85%, was missed. For the 270 with a ligand that we class, like this one, as binding by one donor, the mean error was +6.9, with a standard deviation of 5.1. For the 47 with this case's charges, the mean error was +7.4, with a standard deviation of 4.2. For the 10 with this ion, the mean error was +20.4, with a standard deviation of 11.9. For the 17 with this ligand, the mean error was +5.8, with a standard deviation of 2.4.", "log₁₀ K of binding": {"ωB97M-V": 9.6, "PBE0-D3(BJ)": 9.9, "r²SCAN-D4": 10.4, "LC-ωPBE-D3(BJ)": 9.6, "CCSD(T)": 9.4}, "agreement": "The 5 methods agree in sign, and span 1.0, or 10% of ωB97M-V's value. They share the structures and the model of the water, whose errors aren't in that spread.", "in_another_continuum": {"ωB97M-V in C-PCM": 14.6}}], "free_energy's_parts_kJ_per_mol": {"ωB97M-V energy in a vacuum": -581.8, "ωB97M-V SMD solvation": 508.9, "B3LYP-D4 nuclear motion, with spin and symmetry": 18.2, "total with no outer waters": -54.7, "ωB97M-V change to the model with outer waters": 53.9, "total with 12 outer waters": -0.8}, "species": [{"species": "[Al(C₂H₃O₂)₂(H₂O)₄]⁺", "spin": "singlet", "coordination_number": 6, "shape": "octahedral", "opposite_each_other": ["H₂O and H₂O", "H₂O and H₂O", "carboxyl O of C₂H₃O₂ and carboxyl O of C₂H₃O₂"], "bonds_to_the_centre": [{"donor": "carboxyl O of C₂H₃O₂", "B3LYP-D4_lengths_Å": [1.85, 1.851], "ωB97M-V_bond_orders": [0.45, 0.45]}, {"donor": "H₂O", "B3LYP-D4_lengths_Å": [1.927, 1.927, 1.954, 1.956], "ωB97M-V_bond_orders": [0.36, 0.36, 0.35, 0.34]}], "ωB97M-V_charges_e": {"Al": 1.49, "C₂H₃O₂, on average": -0.57, "H₂O, on average": 0.16}, "most_positive_proton": {"on": "O", "ωB97M-V_charge_e": 0.45, "B3LYP-D4_bond_length_Å": 0.972}, "ωB97M-V_levels_eV": {"highest filled": -10.676, "lowest empty": 0.435}, "ωB97M-V_dipole_D": 12.7, "ωB97M-V_SMD_solvation_energy_kJ_per_mol": -327.1, "CCSD_T1_diagnostic": 0.0131, "B3LYP-D4_zero_point_energy_kJ_per_mol": 537.8, "symmetry_number": 8, "searched": {"relaxations by the learned potential": 660, "constitutions ranked by DFT": 54, "forms that DFT began to relax": 9}, "other_forms": [{"form": "[Al(C₂H₃O₂)₂(H₂O)₃]⁺", "spin": "singlet", "shape": "octahedral", "donors": {"carboxyl O of C₂H₃O₂": 3, "H₂O": 3}, "free_energy_above_it_with_no_outer_waters_kJ_per_mol": {"ωB97M-V": 6.0, "PBE0-D3(BJ)": 10.0, "r²SCAN-D4": 12.2, "LC-ωPBE-D3(BJ)": 5.2}}], "its_clusters_with_outer_waters": [{"hydrogen_bonds_given_to_the_outer_waters": 6, "hydrogen_bonds_taken_from_them": 5, "ωB97M-V_charge_on_them_e": 0.37, "B3LYP-D4_bonds_to_the_centre_Å": {"carboxyl O of C₂H₃O₂": [1.884, 1.892], "H₂O": [1.912, 1.916, 1.937, 1.941]}, "ωB97M-V_chemical_potential_less_that_with_no_outer_waters_kJ_per_mol": -36.5}]}, {"species": "C₂H₃O₂⁻", "spin": "singlet", "ωB97M-V_most_negative_donor's_charge_e": -0.8, "ωB97M-V_levels_eV": {"highest filled": -9.431, "lowest empty": 1.207}, "ωB97M-V_dipole_D": 5.56, "ωB97M-V_SMD_solvation_energy_kJ_per_mol": -301.2, "CCSD_T1_diagnostic": 0.0168, "B3LYP-D4_zero_point_energy_kJ_per_mol": 126.5, "symmetry_number": 1, "searched": {"relaxations by the learned potential": 132, "constitutions ranked by DFT": 1, "forms that DFT began to relax": 1}, "its_clusters_with_outer_waters": [{"hydrogen_bonds_given_to_the_outer_waters": 0, "hydrogen_bonds_taken_from_them": 5, "ωB97M-V_charge_on_them_e": -0.38, "ωB97M-V_chemical_potential_less_that_with_no_outer_waters_kJ_per_mol": -10.3}, {"hydrogen_bonds_given_to_the_outer_waters": 0, "hydrogen_bonds_taken_from_them": 6, "ωB97M-V_charge_on_them_e": -0.39, "ωB97M-V_chemical_potential_less_that_with_no_outer_waters_kJ_per_mol": -15.6}, {"hydrogen_bonds_given_to_the_outer_waters": 0, "hydrogen_bonds_taken_from_them": 5, "ωB97M-V_charge_on_them_e": -0.39, "ωB97M-V_chemical_potential_less_that_with_no_outer_waters_kJ_per_mol": -14.6}]}, {"species": "[Al(C₂H₃O₂)₃(H₂O)₃]", "spin": "singlet", "coordination_number": 6, "shape": "octahedral", "opposite_each_other": ["H₂O and H₂O", "H₂O and carboxyl O of C₂H₃O₂", "carboxyl O of C₂H₃O₂ and carboxyl O of C₂H₃O₂"], "bonds_to_the_centre": [{"donor": "carboxyl O of C₂H₃O₂", "B3LYP-D4_lengths_Å": [1.881, 1.883, 1.883], "ωB97M-V_bond_orders": [0.42, 0.43, 0.42]}, {"donor": "H₂O", "B3LYP-D4_lengths_Å": [1.935, 1.941, 1.945], "ωB97M-V_bond_orders": [0.35, 0.35, 0.35]}], "ωB97M-V_charges_e": {"Al": 1.45, "C₂H₃O₂, on average": -0.58, "H₂O, on average": 0.1}, "most_positive_proton": {"on": "O", "ωB97M-V_charge_e": 0.434, "B3LYP-D4_bond_length_Å": 0.971}, "ωB97M-V_levels_eV": {"highest filled": -10.514, "lowest empty": 0.584}, "ωB97M-V_dipole_D": 2.59, "ωB97M-V_SMD_solvation_energy_kJ_per_mol": -88.6, "CCSD_T1_diagnostic": 0.0142, "B3LYP-D4_zero_point_energy_kJ_per_mol": 605.1, "symmetry_number": 2, "searched": {"relaxations by the learned potential": 264, "constitutions ranked by DFT": 26, "forms that DFT began to relax": 9}, "other_forms": [{"form": "[Al(C₂H₃O₂)₃(H₂O)₂]", "spin": "singlet", "shape": "octahedral", "donors": {"carboxyl O of C₂H₃O₂": 4, "H₂O": 2}, "free_energy_above_it_with_no_outer_waters_kJ_per_mol": {"ωB97M-V": 3.0, "PBE0-D3(BJ)": 6.9, "r²SCAN-D4": 10.3, "LC-ωPBE-D3(BJ)": 2.2}}], "B3LYP-D4_harmonic_wavenumbers_cm⁻¹": "21 30 39 47 49 52 69 73 76 130 148 169 190 208 212 239 243 257 290 305 307 312 322 370 402 410 426 447 469 509 543 557 568 618 619 621 674 674 680 730 736 757 938 942 945 1026 1029 1031 1047 1048 1049 1058 1070 1077 1341 1342 1345 1405 1405 1406 1422 1423 1424 1441 1450 1462 1550 1558 1565 1616 1617 1621 2828 2838 2850 3047 3047 3047 3127 3127 3127 3169 3169 3170 3783 3788 3791", "B3LYP-D4_atoms_Å": "Al 0.000 0.000 0.000; O 1.202 -2.455 -1.808; C 1.615 -1.298 -2.056; C 2.604 -1.052 -3.164; O 1.235 -0.260 -1.398; H 3.512 -0.594 -2.741; H 2.863 -1.983 -3.682; H 2.177 -0.331 -3.877; O -1.395 0.011 -1.262; C -2.678 0.067 -1.180; C -3.426 -0.016 -2.484; O -3.292 0.186 -0.095; H -3.165 -0.958 -2.991; H -4.510 0.036 -2.327; H -3.103 0.808 -3.140; O 1.364 -0.042 1.298; C 2.128 0.858 1.814; C 3.120 0.374 2.837; O 2.070 2.069 1.499; H 3.714 1.202 3.241; H 2.583 -0.136 3.651; H 3.785 -0.370 2.370; O 0.175 1.917 -0.200; O -1.263 0.330 1.436; O -0.242 -1.917 0.226; H 0.943 2.196 0.406; H 0.369 2.239 -1.095; H -2.193 0.272 1.030; H -1.231 -0.249 2.214; H 0.093 -2.293 1.056; H 0.285 -2.345 -0.532", "its_clusters_with_outer_waters": [{"hydrogen_bonds_given_to_the_outer_waters": 3, "hydrogen_bonds_taken_from_them": 5, "ωB97M-V_charge_on_them_e": 0.05, "B3LYP-D4_bonds_to_the_centre_Å": {"carboxyl O of C₂H₃O₂": [1.889, 1.905, 1.923], "H₂O": [1.898, 1.931, 1.946]}, "ωB97M-V_chemical_potential_less_that_with_no_outer_waters_kJ_per_mol": -5.1}], "the_first_cluster's_B3LYP-D4_atoms_Å": "Al 0.000 0.000 0.000; O 1.023 -2.551 -1.824; C 1.713 -1.503 -1.881; C 2.944 -1.444 -2.743; O 1.406 -0.434 -1.237; H 3.764 -0.956 -2.197; H 3.243 -2.445 -3.077; H 2.718 -0.823 -3.625; O -1.173 0.182 -1.469; C -2.412 0.500 -1.585; C -3.025 0.320 -2.948; O -3.112 0.903 -0.624; H -3.258 -0.751 -3.069; H -3.954 0.895 -3.044; H -2.311 0.598 -3.736; O 1.188 -0.271 1.464; C 1.760 0.558 2.277; C 2.448 -0.061 3.465; O 1.747 1.795 2.113; H 2.997 0.690 4.044; H 1.686 -0.535 4.105; H 3.131 -0.856 3.128; O 0.475 1.866 -0.143; O -1.343 0.517 1.238; O -0.528 -1.871 0.096; H 0.997 2.079 0.688; H 1.039 2.123 -0.920; H -2.182 0.719 0.735; H -1.566 0.046 2.102; H -0.186 -2.364 0.895; H -0.049 -2.308 -0.679; O 0.764 -2.945 2.147; H 1.226 -2.085 2.083; H 1.396 -3.643 1.828; O -3.106 -5.124 1.154; H -3.246 -4.698 2.042; H -3.866 -5.714 1.034; O -4.857 -1.106 0.258; H -4.392 -0.290 -0.024; H -4.240 -1.830 -0.041; O 2.030 2.108 -2.323; H 2.096 1.147 -2.153; H 2.922 2.455 -2.165; O -2.042 -0.527 3.519; H -1.593 -1.349 3.825; H -2.980 -0.795 3.370; O -0.897 -2.940 4.243; H -0.449 -3.083 5.090; H -0.205 -3.033 3.539; O 2.249 -4.981 -1.484; H 1.658 -5.679 -1.807; H 1.797 -4.135 -1.713; O -3.428 -3.868 3.538; H -3.893 -3.023 3.343; H -2.530 -3.594 3.831; O 2.381 -4.910 1.250; H 2.357 -4.957 0.260; H 3.316 -4.794 1.476; O -3.073 -2.954 -0.536; H -3.109 -3.756 0.041; H -2.216 -2.533 -0.318; O -4.595 -1.405 2.935; H -5.386 -1.083 3.393; H -4.754 -1.256 1.964; O -7.203 -1.303 -1.183; H -7.919 -1.213 -0.537; H -6.375 -1.229 -0.650"}], "run_times": ["a search by a learned potential (OrbMol-v2, with a cheap continuum), with single points by B3LYP-D4 in C-PCM water in PySCF (27 atoms): 610 s on 16 vCPUs (AMD EPYC).", "relaxation of the likeliest forms by B3LYP-D4 in C-PCM water, in PySCF, 2 runs (27 atoms): 360 to 769 s each on 8 vCPUs (AMD EPYC).", "a search by a learned potential (OrbMol-v2, with a cheap continuum), with single points and forces by B3LYP-D4 in C-PCM water in PySCF, 3 runs (27 to 31 atoms): 460 to 883 s each on 16 vCPUs (AMD EPYC, Intel Xeon).", "a search by a learned potential (OrbMol-v2, with a cheap continuum), with single points by B3LYP-D4 in C-PCM water in PySCF, 2 runs (3 to 7 atoms): 18 to 34 s each on 8 vCPUs (AMD EPYC, Intel Xeon).", "relaxation of the likeliest forms by B3LYP-D4 in C-PCM water, in PySCF, 2 runs (3 to 7 atoms): 17 to 29 s each on 4 vCPUs (AMD EPYC).", "vibrations by B3LYP-D4 in C-PCM water, in PySCF, 2 runs (3 to 7 atoms): 5 to 31 s each on 4 vCPUs (AMD EPYC).", "def2-TZVPD single points in PySCF, in four functionals in SMD water, and in ωB97M-V also in C-PCM and a vacuum, 6 runs (3 to 27 atoms): 11 to 1,236 s each on 4 vCPUs (AMD EPYC).", "vibrations by B3LYP-D4 in C-PCM water, in PySCF, 4 runs (24 to 31 atoms): 777 to 2,412 s each on 16 vCPUs (AMD EPYC, Intel Xeon).", "a search of outer waters by a learned potential (OrbMol-v2, with a cheap continuum), 5 runs (43 to 67 atoms): 577 to 2,527 s each on 32 vCPUs (AMD EPYC).", "relaxation with outer waters by B3LYP-D4 in C-PCM water, in PySCF, 2 runs (63 to 67 atoms): 777 to 843 s each on 32 vCPUs (AMD EPYC).", "vibrations with outer waters by B3LYP-D4 in C-PCM water, in PySCF, 10 runs (43 to 67 atoms): 1,061 to 4,345 s each on 32 vCPUs (AMD EPYC, Intel Xeon).", "def2-TZVPD single points in PySCF, in three functionals in SMD water, 2 runs (63 to 67 atoms): 980 to 1,268 s each on 32 vCPUs (AMD EPYC).", "relaxation with outer waters by B3LYP-D4 in C-PCM water, in PySCF, 3 runs (43 atoms): 378 to 845 s each on 16 vCPUs (AMD EPYC).", "def2-TZVPD single points in PySCF, in three functionals in SMD water, 3 runs (43 atoms): 897 to 1,159 s each on 8 vCPUs (AMD EPYC).", "relaxation of the likeliest forms by B3LYP-D4 in C-PCM water, in PySCF (31 atoms): 812 s on 16 vCPUs (Intel Xeon).", "def2-TZVPD single points in PySCF, in four functionals in SMD water, and in ωB97M-V also in C-PCM and a vacuum, 4 runs (28 to 31 atoms): 879 to 1,066 s each on 8 vCPUs (AMD EPYC)."]}